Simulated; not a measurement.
{"property": "migration barrier of a dopant or an impurity", "host": "Y2O3", "host_structure": "bixbyite", "guest": "Mg", "defect": "interstitial Mg", "charge": 2, "unpaired_electrons": 0, "choice_of_charge": "Only this charge was tried. It needn't be the stable one at a given Fermi level.", "definition": "The highest point of the lowest path that was found on which the guest can travel without end in at least one direction, counted from the defect's lowest form (a form is a relaxed local minimum), at a fixed charge and spin. As for diffusion in equilibrium, the path needn't pass through that form, though a guest that starts there has to get out of it first. The guest may take a host atom's site while that atom stays beside it (within 3.3 Å for the lowest form, unless the path has a lower one, and about 4.7 Å on the way, or 0.3 Å more in the larger cell). It leaves out the energy to form the defect, and any trapping at others.", "method": "Plane-wave PAW DFT in our DFT code, on the host's r²SCAN lattice, with the supercell fixed and all atoms free. Forms were relaxed from many starts and joined by climbing-image elastic bands, in r²SCAN at 420 eV, in 80 sites with one mean-value k-point. The search then went on from its low forms and hops in 320 sites with the Γ point. In all it took 80 relaxations and 21 bands in r²SCAN. r²SCAN's barrier is from single points on the deciding structures, at 520 eV with one mean-value k-point. HSE06's adds to each of those the change from r²SCAN to HSE06 in the 80-site cell, where both relaxed the forms and the bands. HSE06 had no search of its own. The barrier has no spin polarisation. Single points at 420 eV, with the searches' k-points, then tested the lowest form and the highest saddle against r²SCAN's triplet and, if that lay under 2.5 eV above, against a start with opposite spins. Warnings about magnetism can come from those. A charged cell has a uniform background, and no correction, which would nearly cancel in a barrier. There is no zero-point, thermal, spin–orbit or added dispersion term.", "known_errors": "Against measured barriers of interstitials, r²SCAN missed 13 in covalent semiconductors, mostly silicon, by 0.11 eV on average (at worst 0.75 too low); 5 of H, Li and He in TiO₂, SnO₂ and In₂O₃ by 0.42 eV on average (at worst 1.15 too low); and 10 loosely measured ones, most in nitrides, by 0.43 eV on average (at worst 1.15 too low). HSE06 did about as well. None was of a halogen or in HfO₂, ZrO₂ or Al₂O₃, and a measured barrier can include trapping or be along a harder direction. The search can miss a lower form or path. A second one, with other random starts and twice the effort, moved 3 of 97 barriers by over 0.1 eV. VASP, on the same structures, came within 0.02 eV of 18 r²SCAN barriers of closed-shell defects in hosts with a gap, on average, and 0.11 at worst.", "migration_barrier_eV": {"r2SCAN": 1.05, "HSE06": 1.1}, "r2SCAN_barrier_is_for_travel": "in all three dimensions", "directions": {"about": "These are r²SCAN's as relaxed, and those by extent count from form A. Directions and planes are in the conventional cell, and stand for their equivalents, which together may span more dimensions than one path does. All but the lowest had a lighter search, and so are upper bounds.", "r2SCAN_barriers_by_extent_of_travel_eV": {"in all three dimensions": 1.05}}, "path": {"about": "Structures and energies here are r²SCAN's as relaxed, before the final single points, and energies count from form A. A letter stands for all of a form's copies by symmetry, and a hop may be taken either way. Up to five of the lowest forms are listed, with those on the path. Other atoms than those named may lie well off their sites.", "forms": {"A": {"r2SCAN_energy_eV": 0.0, "is": "Mg between the sites. Nearest to the guest are 4 O at 1.90 to 2.01 Å."}, "B": {"r2SCAN_energy_eV": 0.11, "is": "Mg between the sites. Nearest to the guest are 6 O at 2.15 to 2.16 Å."}, "C": {"r2SCAN_energy_eV": 0.3, "is": "Mg between the sites. Nearest to the guest are 6 O at 2.11 to 2.29 Å."}}, "hops": [{"hop": 1, "between": ["A", "C"], "largest_moves": "Mg by 2.2 Å", "r2SCAN_energies_along_it_eV": [0.0, 0.53, 1.05, 0.85, 0.43, 0.3], "is_the_highest": true}], "a_sequence_of_hops_that_repeats": [1, 1], "at_the_highest_saddle": "Nearest to the guest are 3 O at 1.85 to 1.88 Å."}, "r2SCAN_as_relaxed_by_sites_in_the_supercell_eV": {"80": 1.11, "320": 1.05, "80, for the larger cell's form and saddle": 1.11}, "structures": {"about": "The cells are the host's r²SCAN ones. The atoms are those within 4.5 Å of the guest, in Å from it, as r²SCAN relaxed them. The saddle needn't lie beside the lowest form.", "space_group": "Ia-3 (206)", "conventional_cell_ang": [[10.609, 0.0, 0.0], [0.0, 10.609, 0.0], [0.0, 0.0, 10.609]], "supercell_ang": [[-10.609, 10.609, 10.609], [10.609, -10.609, 10.609], [10.609, 10.609, -10.609]], "lowest_form": ["Mg 0.00 0.00 0.00", "O -1.01 -1.18 1.11", "O 1.01 -1.18 -1.11", "O 1.30 1.01 1.16", "O -1.29 1.01 -1.17", "O -1.39 1.67 1.56", "O 1.39 1.67 -1.56", "Y 0.00 2.68 0.00", "Y -2.83 0.19 0.38", "Y 2.83 0.20 -0.38", "Y -0.08 0.23 2.86", "Y 0.09 0.23 -2.86", "Y 0.00 -2.98 0.00", "O -3.83 -0.85 -1.27", "O 3.83 -0.85 1.27", "O 1.34 -1.30 3.70", "O -1.34 -1.30 -3.71", "O 1.38 -3.67 1.62", "O -1.38 -3.67 -1.62", "Y -2.32 -2.52 2.66", "Y 2.32 -2.52 -2.66", "O 1.09 4.10 1.19", "O -1.08 4.10 -1.19", "O -1.55 -0.91 4.05", "O 1.55 -0.91 -4.05", "O -3.93 -1.32 1.61", "O 3.93 -1.32 -1.61"], "highest_saddle": ["Mg 0.00 0.00 0.00", "O -0.51 1.64 -0.69", "O 1.69 -0.42 -0.70", "O -0.62 -0.76 1.61", "Y 1.15 -2.30 0.82", "Y -2.39 0.88 0.93", "Y 0.75 0.73 -2.57", "O -2.93 -0.63 -0.69", "O -0.95 2.03 2.20", "Y 0.68 0.65 3.06", "O -0.56 -3.14 -0.31", "O 2.24 -0.81 2.19", "O 1.91 2.07 1.71", "O -0.91 -0.70 -3.10", "Y 0.33 3.34 0.71", "Y 3.36 0.62 0.72", "Y -1.96 -2.33 -1.94", "Y -1.98 2.96 -1.99", "O -3.42 2.24 -0.38", "O 2.33 -3.30 -0.75", "O -3.56 -0.43 2.16", "O 1.97 -0.82 -3.61", "Y 3.33 -1.68 -1.99", "O -0.58 2.17 -3.61", "Y -2.00 -1.68 3.37", "O 2.35 2.06 -3.19"]}, "warnings_in_any_run_including_those_set_aside": {"cutoff_below_recommended": "The cutoff of 420 eV is below the recommended 500 eV.", "changed_orbitals": "An atom's p, d or f electrons moved to other orbitals or atoms between two SCF runs.", "neb_end_point": "The last end point is at least 0.474 eV higher than another geometry on the same side of the energy maximum, so the barrier from this end point is underestimated.", "lost_moment": "An atom or the cell lost its initial magnetic moment."}, "run_times": ["a first look at one charge, with several r²SCAN relaxations side by side, in our DFT code (81 atoms): 124 s on 16 vCPUs (AMD EPYC).", "a stretch of the search, which is many r²SCAN relaxations and elastic bands, in our DFT code, 2 runs (81 to 321 atoms): 1,615 to 1,901 s each on 16 vCPUs (AMD EPYC).", "r²SCAN single point, in our DFT code, 2 runs (81 atoms): 20 to 30 s each on 16 vCPUs (AMD EPYC).", "r²SCAN single point, at the higher cutoff and on the finer mesh, in our DFT code, 3 runs (321 atoms): 152 to 182 s each on 16 vCPUs (AMD EPYC).", "relaxations in r²SCAN and then in HSE06, in our DFT code, 2 runs (81 atoms): 71 to 73 s each on 16 vCPUs (AMD EPYC).", "elastic bands in r²SCAN and then in HSE06, with their ends' relaxations, in our DFT code (81 atoms): 261 s on 16 vCPUs (AMD EPYC).", "HSE06 single point, in our DFT code (81 atoms): 54 s on 16 vCPUs (AMD EPYC).", "r²SCAN single points that test a closed shell against spin-polarised states, in our DFT code, 3 runs (81 to 321 atoms): 46 to 361 s each on 16 vCPUs (AMD EPYC)."]}